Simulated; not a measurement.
{"material": "amorphous SiO₂/largely crystalline HfO₂ with an oxide layer of 50% Dy and 50% Ra", "family": "dipole layers between amorphous silica and largely crystalline hafnia", "design": {"dopant": "Dy", "codopant": "Ra", "share": 50}, "added_cations_1e14_per_cm2": {"Dy": 3.63, "Ra": 3.63}, "method": "Learned potentials made this structure. NEP89 quenched the two films, and PET-MAD relaxed them, and then, with every mass set to 25 u, melted the middle of the stack at 5000 K, held it at 3200 K for 4.5 ps, cooled it to 1400 K in 9 ps and then to 100 K, and relaxed it. r²SCAN in our DFT code at 500 eV (PAW, Γ point, dipole correction) then relaxed it for up to 12 steps, towards 0.12 eV/Å. Atoms tagged 0 stayed where the potentials put them, and those tagged 2 moved as one body. The undoped stacks' and crystalline oxides' values were calculated beforehand in our DFT code, with the same PAW files. A threshold shift is the vacuum step of a blank, which is the same stack with a layer of HfO₂, less this stack's. The learned potential is poor for open 4f shells, so it melted Y in place of Dy, and only the DFT relaxation tells the two apart. There Dy is trivalent, with its 4f electrons held in the core, so their levels are left out of the gap.", "check_against_measurements": "This method missed its check: for six elements, differences between mean shifts were 0.32 V off, where 0.25 was allowed and predicting no change gives 0.44. That supports a large change's direction, and not its size. The other quantities are unchecked. Measured with Dy alone, in other stacks: about −0.25 V from a 1 nm cap, of which an unknown share reached the interface (Van Elshocht et al., Journal of Vacuum Science and Technology B 27, 209, 2009). No measured shift was compared for Ra.", "limits": "There is no silicon channel, gate metal or fixed charge, and the layer was put at the interface by hand. The potentials have no explicit long-range electrostatics. PET-MAD's energies favour large dipoles more than r²SCAN's do, so it probably exaggerates differences between layers. The slab's free faces can set its gap. The melt's height is fixed by an assumed volume for each oxide, which the added thickness mostly repeats.", "note": "This is one small glass. Its step scatters from glass to glass by 0.6 to 1.2 V, depending on the layer, so only the mean of many is a prediction. A state's shares are as our DFT code divides it among the atoms, and another division would give other shares.", "caution": "Some of these results are doubtful; see the notes after them.", "zero_of_the_shifts": "The blank only adds HfO₂ to HfO₂, which should shift nothing, yet its vacuum step lies 0.26 ± 0.05 V from that of the stack with no layer, for an unknown cause. So the zero of these shifts is unsure by about that much, and those from the blank were mostly more negative than the measured ones.", "threshold_shift_of_all_cells_V": {"mean": -0.805, "standard_error": 0.084, "cells": 126, "mean_from_the_stack_with_no_layer": -0.534}, "r2SCAN": {"vacuum_step_hafnia_less_silica_eV": 0.615, "slab_gap_eV": 3.028, "highest_filled_state_shares": {"O": 0.94, "Si": 0.0, "Hf": 0.06, "Dy": 0.0, "Ra": 0.0}, "lowest_empty_state_shares": {"O": 0.65, "Si": 0.22, "Hf": 0.0, "Dy": 0.1, "Ra": 0.03}, "threshold_shift_V": -1.53, "largest_force_left_eV_per_angstrom": 0.076, "dopants": {"Dy": {"effective_coordination_number": 4.91, "oxygen_bond_angstrom": 2.243, "share_of_its_oxygens_on_Si": 0.7, "share_of_its_oxygens_on_Hf": 0.45}, "Ra": {"effective_coordination_number": 6.33, "oxygen_bond_angstrom": 2.875, "share_of_its_oxygens_on_Si": 0.5, "share_of_its_oxygens_on_Hf": 0.64}}, "Si_O_Si_bridges": 40, "oxygens_on_one_Si": 16, "O_O_bonds": 0}, "structure_from_the_learned_potentials": {"cell_angstrom": [10.5, 10.5, 30.0], "elements": "O O O O O O O O O O Si O O Si O Si O Si Si Si O O Si O Si Si O O O O O O O O O Si Si Si Si O O O O Si Si Si Si O O O O O O Si O Si Si Si O Si Si O O O Si O O O O O O O O O Hf O O Hf O O O O Hf Hf O Hf Hf O O O O O O O Hf Hf Hf O O O Hf O O O O Hf O O O O O Hf Hf O O O O Hf O O O Hf Hf O O Hf Hf O O O Hf O Hf O O Hf Hf O Hf O Hf O O O Dy Dy Ra O O O O Ra O O O Ra Dy Ra O O Dy O", "tags": "111111010110011001101100110001111110100000001100101011010100010101000000212212122222111121121111122112211112221212222211212122112222211111212211111111111111111111", "positions_angstrom": [[10.279, 3.729, 13.731], [2.168, 9.085, 12.797], [9.975, 9.982, 11.317], [1.524, 0.664, 10.257], [9.778, 4.293, 11.07], [9.247, 1.885, 11.983], [4.453, 9.65, 7.068], [0.612, 0.607, 13.471], [8.537, 1.467, 6.62], [9.083, 6.821, 11.086], [3.11, 4.77, 11.462], [7.376, 3.233, 5.307], [0.946, 4.693, 7.309], [2.34, 2.84, 17.026], [5.891, 10.469, 10.885], [6.876, 3.673, 9.23], [5.668, 2.308, 6.832], [6.082, 9.138, 11.828], [1.954, 2.253, 10.559], [7.638, 4.477, 6.348], [7.429, 4.787, 10.262], [6.954, 2.126, 9.746], [7.037, 1.801, 6.092], [3.736, 7.984, 9.128], [10.099, 3.235, 12.224], [0.08, 10.399, 9.843], [4.227, 7.091, 6.721], [0.634, 2.072, 6.9], [2.06, 8.692, 7.202], [7.605, 8.692, 12.105], [1.82, 5.73, 11.398], [4.334, 5.668, 10.787], [8.625, 0.133, 13.856], [1.154, 2.729, 11.902], [9.808, 7.653, 13.343], [10.15, 5.696, 7.332], [8.434, 7.357, 12.56], [1.544, 3.213, 7.638], [5.978, 0.838, 9.479], [6.539, 0.26, 5.715], [0.088, 8.867, 9.034], [5.784, 6.479, 8.697], [7.687, 3.846, 7.846], [4.573, 2.698, 7.958], [5.417, 8.439, 14.75], [4.796, 6.971, 9.891], [0.469, 8.68, 7.452], [9.09, 5.178, 6.207], [5.462, 7.853, 11.052], [5.279, 3.87, 8.872], [5.324, 9.224, 13.281], [10.352, 9.984, 6.676], [3.278, 3.197, 10.86], [9.632, 0.45, 12.704], [9.738, 0.863, 8.807], [2.058, 10.292, 13.868], [5.798, 6.813, 7.09], [8.945, 5.416, 10.292], [4.536, 1.378, 8.914], [9.944, 0.983, 7.206], [3.575, 8.362, 7.538], [4.708, 6.945, 14.739], [6.461, 5.6, 6.261], [1.07, 2.657, 16.032], [6.073, 9.755, 6.932], [3.264, 3.965, 16.225], [9.519, 5.755, 8.826], [6.605, 8.215, 6.78], [3.15, 3.108, 7.297], [6.627, 10.364, 8.347], [1.504, 2.949, 9.226], [10.481, 7.232, 6.935], [4.636, 1.45, 22.876], [1.243, 8.084, 18.695], [1.133, 8.171, 24.265], [1.131, 9.425, 22.682], [9.167, 7.444, 17.292], [6.382, 5.587, 23.165], [1.85, 9.74, 15.394], [1.136, 6.7, 22.878], [6.382, 4.212, 24.635], [8.129, 9.427, 22.682], [9.883, 5.588, 23.165], [4.635, 2.92, 24.267], [2.712, 8.122, 20.739], [1.083, 3.97, 20.449], [7.467, 8.493, 17.046], [10.07, 5.501, 21.009], [8.132, 6.702, 22.875], [8.14, 6.461, 19.74], [9.833, 3.044, 20.328], [1.136, 4.174, 22.685], [7.108, 8.677, 18.995], [4.544, 7.713, 19.127], [2.756, 6.692, 19.28], [1.046, 9.541, 20.474], [3.131, 1.356, 19.376], [2.885, 1.772, 24.693], [2.882, 4.213, 24.644], [3.253, 1.474, 17.138], [8.38, 4.48, 20.444], [9.878, 1.773, 24.692], [2.885, 7.023, 24.693], [6.3, 4.924, 20.854], [4.5, 5.161, 18.761], [6.119, 6.478, 19.34], [1.022, 5.471, 18.936], [6.382, 9.463, 24.641], [8.133, 1.455, 22.867], [4.633, 6.702, 22.874], [2.942, 0.117, 21.054], [9.88, 0.337, 23.166], [4.439, 3.938, 20.56], [6.382, 7.021, 24.692], [9.883, 7.023, 24.691], [4.639, 9.426, 22.68], [4.63, 4.175, 22.684], [2.882, 0.337, 23.165], [6.303, 6.596, 17.272], [7.901, 4.004, 18.599], [1.132, 1.45, 22.882], [4.562, 9.164, 20.581], [4.634, 8.171, 24.265], [9.962, 0.187, 21.063], [2.883, 9.464, 24.634], [8.133, 2.921, 24.261], [4.54, 5.632, 16.609], [6.452, 10.252, 21.042], [8.133, 4.179, 22.679], [6.388, 1.77, 24.69], [8.132, 8.172, 24.266], [9.881, 4.215, 24.637], [6.385, 0.335, 23.165], [2.873, 5.359, 20.902], [5.858, 4.526, 15.29], [10.097, 6.902, 19.052], [7.82, 8.547, 20.873], [1.513, 0.147, 18.824], [1.133, 2.923, 24.27], [2.749, 2.787, 20.89], [2.884, 5.585, 23.17], [9.878, 9.464, 24.638], [6.117, 7.588, 21.119], [7.657, 10.468, 16.997], [5.522, 5.45, 13.41], [0.863, 7.675, 11.878], [5.468, 1.388, 15.664], [3.512, 4.492, 13.038], [4.975, 2.375, 19.52], [3.136, 6.921, 17.141], [9.858, 8.236, 20.489], [10.07, 0.402, 16.063], [4.316, 10.245, 18.875], [6.978, 8.23, 15.106], [4.753, 9.349, 15.907], [8.511, 4.989, 16.009], [2.936, 9.266, 17.275], [7.762, 1.318, 19.372], [3.053, 1.11, 13.91], [7.518, 6.165, 13.131], [1.996, 3.052, 14.069], [1.958, 3.064, 18.582]]}, "structure_after_r2SCAN": {"cell_angstrom": [10.5, 10.5, 30.0], "elements": "O O O O O O O O O O Si O O Si O Si O Si Si Si O O Si O Si Si O O O O O O O O O Si Si Si Si O O O O Si Si Si Si O O O O O O Si O Si Si Si O Si Si O O O Si O O O O O O O O O Hf O O Hf O O O O Hf Hf O Hf Hf O O O O O O O Hf Hf Hf O O O Hf O O O O Hf O O O O O Hf Hf O O O O Hf O O O Hf Hf O O Hf Hf O O O Hf O Hf O O Hf Hf O Hf O Hf O O O Dy Dy Ra O O O O Ra O O O Ra Dy Ra O O Dy O", "tags": "111111010110011001101100110001111110100000001100101011010100010101000000212212122222111121121111122112211112221212222211212122112222211111212211111111111111111111", "positions_angstrom": [[10.366, 3.855, 13.625], [2.14, 9.099, 12.496], [9.925, 10.038, 11.284], [1.552, 0.621, 10.167], [9.75, 4.226, 10.975], [9.195, 1.917, 12.071], [4.453, 9.65, 7.068], [0.572, 0.496, 13.46], [8.537, 1.467, 6.62], [9.127, 6.822, 11.038], [3.053, 4.744, 11.351], [7.376, 3.233, 5.307], [0.946, 4.693, 7.309], [2.467, 2.716, 16.752], [5.904, 10.462, 10.856], [6.876, 3.673, 9.23], [5.668, 2.308, 6.832], [6.113, 9.118, 11.766], [1.967, 2.196, 10.529], [7.638, 4.477, 6.348], [7.408, 4.802, 10.246], [6.95, 2.128, 9.747], [7.037, 1.801, 6.092], [3.736, 7.984, 9.128], [10.103, 3.24, 12.186], [0.077, 10.393, 9.845], [4.227, 7.091, 6.721], [0.634, 2.072, 6.9], [2.06, 8.692, 7.202], [7.621, 8.622, 11.975], [1.763, 5.676, 11.176], [4.305, 5.634, 10.7], [8.501, 0.08, 13.782], [1.112, 2.653, 11.82], [9.818, 7.59, 13.298], [10.15, 5.696, 7.332], [8.428, 7.311, 12.538], [1.544, 3.213, 7.638], [5.978, 0.838, 9.479], [6.539, 0.26, 5.715], [0.088, 8.867, 9.034], [5.784, 6.479, 8.697], [7.687, 3.846, 7.846], [4.573, 2.698, 7.958], [5.597, 8.255, 14.522], [4.779, 6.961, 9.88], [0.469, 8.68, 7.452], [9.09, 5.178, 6.207], [5.432, 7.826, 11.05], [5.279, 3.87, 8.872], [5.387, 9.273, 13.217], [10.352, 9.984, 6.676], [3.288, 3.148, 10.808], [9.584, 0.441, 12.722], [9.738, 0.863, 8.807], [2.122, 10.29, 13.602], [5.798, 6.813, 7.09], [8.942, 5.41, 10.289], [4.536, 1.378, 8.914], [9.944, 0.983, 7.206], [3.575, 8.362, 7.538], [4.75, 6.869, 14.389], [6.461, 5.6, 6.261], [1.188, 2.347, 15.836], [6.073, 9.755, 6.932], [3.19, 3.926, 15.885], [9.519, 5.755, 8.826], [6.605, 8.215, 6.78], [3.15, 3.108, 7.297], [6.627, 10.364, 8.347], [1.504, 2.949, 9.226], [10.481, 7.232, 6.935], [4.688, 1.375, 22.512], [1.309, 8.027, 18.29], [1.185, 8.096, 23.902], [1.183, 9.35, 22.319], [9.164, 7.576, 16.959], [6.434, 5.511, 22.801], [2.232, 9.688, 15.106], [1.188, 6.624, 22.514], [6.434, 4.136, 24.272], [8.181, 9.352, 22.319], [9.935, 5.513, 22.802], [4.687, 2.844, 23.903], [2.763, 8.054, 20.352], [1.121, 3.9, 20.085], [7.371, 8.558, 16.694], [10.135, 5.433, 20.655], [8.184, 6.627, 22.512], [8.214, 6.473, 19.429], [9.86, 3.012, 19.886], [1.188, 4.098, 22.322], [7.11, 8.638, 18.637], [4.6, 7.62, 18.766], [2.787, 6.615, 18.918], [1.122, 9.485, 20.103], [3.271, 1.298, 19.075], [2.937, 1.696, 24.329], [2.934, 4.137, 24.28], [3.54, 1.489, 16.872], [8.435, 4.451, 20.09], [9.93, 1.698, 24.329], [2.937, 6.948, 24.33], [6.343, 4.898, 20.533], [4.552, 5.056, 18.396], [6.212, 6.394, 18.957], [1.052, 5.418, 18.567], [6.434, 9.388, 24.277], [8.185, 1.38, 22.503], [4.685, 6.626, 22.51], [3.004, 0.04, 20.704], [9.932, 0.262, 22.802], [4.484, 3.898, 20.236], [6.434, 6.945, 24.329], [9.935, 6.948, 24.328], [4.691, 9.351, 22.317], [4.682, 4.099, 22.321], [2.934, 0.262, 22.802], [6.316, 6.495, 16.906], [7.856, 4.148, 18.249], [1.184, 1.374, 22.519], [4.671, 9.061, 20.24], [4.686, 8.096, 23.901], [10.029, 0.106, 20.673], [2.935, 9.389, 24.271], [8.185, 2.846, 23.898], [4.57, 5.503, 16.307], [6.506, 10.19, 20.703], [8.185, 4.104, 22.316], [6.44, 1.695, 24.326], [8.184, 8.096, 23.903], [9.933, 4.139, 24.273], [6.437, 0.259, 22.801], [2.908, 5.302, 20.541], [5.829, 4.368, 14.936], [10.135, 6.88, 18.635], [7.904, 8.509, 20.492], [1.685, 0.055, 18.421], [1.185, 2.847, 23.906], [2.812, 2.729, 20.573], [2.936, 5.509, 22.806], [9.93, 9.389, 24.274], [6.197, 7.541, 20.75], [7.698, 10.476, 16.622], [5.533, 5.334, 13.118], [0.838, 7.603, 11.794], [5.687, 1.232, 15.064], [3.431, 4.53, 12.914], [5.095, 2.304, 19.317], [3.209, 6.837, 16.782], [9.95, 8.18, 20.092], [10.346, -0.004, 16.137], [4.462, 10.181, 18.576], [7.173, 7.939, 14.689], [5.223, 9.092, 15.863], [8.48, 5.146, 15.617], [3.2, 9.159, 17.024], [7.625, 1.303, 18.972], [3.06, 1.124, 13.463], [7.582, 5.994, 12.909], [2.01, 3.03, 13.959], [2.075, 2.999, 18.29]]}, "notes_on_the_results": {"known_limit": "Where our DFT code holds a lanthanide's 4f shell in the core, it uses pslibrary's PAW files with an added f projector. That projector was set by agreement with VASP, so a repeat in VASP isn't wholly independent. "}, "run_times": ["melt and quench of 2 cells with the learned potential PET-MAD, 64 runs (162 atoms): 3,016 to 5,166 s each on 4 vCPUs (AMD EPYC, Intel Xeon).", "r²SCAN relaxation in our DFT code, 126 runs (162 atoms): 286 to 3,027 s each on 16 vCPUs (AMD EPYC, Intel Xeon).", "HSE06 single point in our DFT code, 4 runs (162 atoms): 567 to 840 s each on 16 vCPUs (AMD EPYC)."]}